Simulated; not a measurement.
{"material": "amorphous SiO₂/largely crystalline HfO₂ with an oxide layer of 75% Ge and 25% In", "family": "dipole layers between amorphous silica and largely crystalline hafnia", "design": {"dopant": "In", "codopant": "Ge", "share": 75}, "added_cations_1e14_per_cm2": {"Ge": 5.44, "In": 1.81}, "method": "Learned potentials made this structure. NEP89 quenched the two films, and PET-MAD relaxed them, and then, with every mass set to 25 u, melted the middle of the stack at 5000 K, held it at 3200 K for 4.5 ps, cooled it to 1400 K in 9 ps and then to 100 K, and relaxed it. r²SCAN at 500 eV (PAW, Γ point, dipole correction) then relaxed it for up to 12 steps, towards 0.12 eV/Å. Atoms tagged 0 stayed where the potentials put them, and those tagged 2 moved as one body. The undoped stacks' and crystalline oxides' values were calculated beforehand in the DFT code, with the same PAW files. A threshold shift is the vacuum step of a blank, which is the same stack with a layer of HfO₂, less this stack's.", "check_against_measurements": "This method missed its check: for six elements, differences between mean shifts were 0.32 V off, where 0.25 was allowed and predicting no change gives 0.44. That supports a large change's direction, and not its size. The other quantities are unchecked. No measured shift was compared for Ge. No measured shift was compared for In.", "limits": "There is no silicon channel, gate metal or fixed charge, and the layer was put at the interface by hand. The potentials have no explicit long-range electrostatics. PET-MAD's energies favour large dipoles more than r²SCAN's do, so it probably exaggerates differences between layers. The slab's free faces can set its gap. The melt's height is fixed by an assumed volume for each oxide, which the added thickness mostly repeats.", "note": "This is one small glass. Its step scatters from glass to glass by 0.6 to 1.2 V, depending on the layer, so only the mean of many is a prediction. A state's shares are as the DFT code divides it among the atoms, and another division would give other shares.", "zero_of_the_shifts": "The blank only adds HfO₂ to HfO₂, which should shift nothing, yet its vacuum step lies 0.26 ± 0.05 V from that of the stack with no layer, for an unknown cause. So the zero of these shifts is unsure by about that much, and those from the blank were mostly more negative than the measured ones. This layer's mean shift is negative from the blank and positive from the stack with no layer, so the calculation doesn't show which way it moves a threshold.", "threshold_shift_of_all_cells_V": {"mean": -0.107, "standard_error": 0.071, "cells": 124, "mean_from_the_stack_with_no_layer": 0.168}, "r2SCAN": {"vacuum_step_hafnia_less_silica_eV": -1.815, "slab_gap_eV": 3.648, "highest_filled_state_shares": {"Si": 0.0, "O": 0.94, "Hf": 0.06, "Ge": 0.0, "In": 0.0}, "lowest_empty_state_shares": {"Si": 0.02, "O": 0.58, "Hf": 0.1, "Ge": 0.16, "In": 0.14}, "threshold_shift_V": 0.574, "largest_force_left_eV_per_angstrom": 0.119, "dopants": {"Ge": {"effective_coordination_number": 4.39, "oxygen_bond_angstrom": 1.796, "share_of_its_oxygens_on_Si": 0.25, "share_of_its_oxygens_on_Hf": 0.71}, "In": {"effective_coordination_number": 3.91, "oxygen_bond_angstrom": 2.07, "share_of_its_oxygens_on_Si": 0.62, "share_of_its_oxygens_on_Hf": 0.38}}, "Si_O_Si_bridges": 41, "oxygens_on_one_Si": 15, "O_O_bonds": 0}, "structure_from_the_learned_potentials": {"cell_angstrom": [10.5, 10.5, 29.0], "elements": "Si Si O O O O Si Si O Si Si Si O O Si O O O O O Si Si Si O Si Si O O Si Si O Si O O O O O Si Si O O O O O O O O O O O Si O Si O O O Si O O O Si O O O O O O O O Si Si O O O O O Hf Hf Hf O O O Hf O O O O O Hf O Hf O Hf O O O O Hf O O Hf O Hf Hf Hf O O Hf Hf O Hf O O O O O Hf O O O O O Hf Hf Hf O Hf O Hf O O O O O O Hf O O O O O Hf O Hf Ge O In O O O Ge Ge O Ge O O Ge O In O O O O O O Ge O", "tags": "11101110100010000010101010011111000100001110011001001010010111100110010111211111121212222121212112221222111211222212111221212112221111222222112111111111111111111111111", "positions_angstrom": [[9.541, 0.995, 13.754], [8.077, 1.102, 9.159], [2.004, 5.739, 9.572], [2.651, 1.291, 7.201], [7.946, 0.585, 14.133], [8.016, 9.14, 12.342], [3.876, 9.82, 12.692], [8.625, 1.405, 6.092], [9.02, 6.758, 12.17], [2.862, 2.906, 7.132], [1.826, 6.92, 8.485], [10.411, 3.842, 6.042], [3.664, 0.899, 12.988], [6.499, 3.457, 7.365], [7.624, 4.631, 7.409], [4.256, 3.054, 6.21], [7.015, 5.874, 6.585], [8.949, 10.359, 5.669], [5.447, 9.511, 12.903], [7.37, 8.236, 5.544], [10.446, 10.41, 10.897], [3.783, 0.12, 7.239], [2.348, 4.175, 9.913], [3.461, 9.398, 6.208], [8.711, 8.127, 11.313], [7.291, 8.768, 8.75], [8.755, 1.414, 7.735], [4.689, 5.533, 12.831], [5.529, 5.948, 14.142], [7.434, 3.973, 10.239], [10.31, 0.458, 12.422], [4.814, 4.201, 11.878], [2.096, 7.242, 5.338], [6.136, 8.044, 7.86], [7.091, 1.838, 5.606], [5.281, 2.925, 12.849], [9.135, 4.276, 6.955], [0.604, 6.722, 5.826], [6.324, 7.329, 6.396], [3.176, 3.6, 8.59], [10.439, 0.561, 14.988], [10.094, 8.816, 10.859], [7.348, 2.394, 9.784], [7.843, 4.937, 8.973], [9.776, 2.42, 5.46], [7.666, 7.932, 10.088], [1.746, 8.318, 9.291], [1.421, 3.504, 6.625], [3.222, 7.095, 7.661], [8.417, 4.15, 11.48], [3.409, 7.758, 6.183], [8.639, 8.682, 7.791], [8.438, 6.496, 13.663], [4.869, 7.239, 5.674], [3.426, 9.356, 11.218], [10.0, 7.893, 5.561], [8.78, 8.806, 6.142], [1.419, 0.137, 10.247], [7.026, 10.352, 8.998], [5.961, 4.409, 10.768], [4.187, 2.109, 13.962], [3.082, 8.936, 13.82], [0.982, 3.466, 10.389], [5.224, 0.85, 7.014], [3.758, 9.966, 8.7], [3.736, 2.378, 19.664], [5.554, 1.792, 14.973], [0.204, 5.249, 5.205], [0.657, 6.54, 7.443], [2.61, 9.58, 9.831], [5.748, 2.313, 6.493], [9.312, 0.708, 10.101], [3.781, 0.105, 17.812], [6.323, 2.372, 20.077], [7.969, 2.516, 23.789], [8.37, 0.532, 18.546], [9.628, 4.587, 16.366], [7.355, 5.84, 18.549], [5.072, 7.969, 19.71], [5.209, 9.59, 15.662], [9.216, 8.994, 19.782], [2.719, 6.02, 23.783], [2.332, 9.312, 18.566], [10.411, 2.519, 23.732], [0.088, 6.495, 16.167], [7.971, 6.014, 23.784], [2.712, 9.52, 23.787], [10.364, 7.771, 21.776], [9.116, 7.768, 23.362], [9.051, 2.483, 19.761], [6.529, 9.516, 22.262], [0.956, 2.504, 20.109], [9.116, 0.765, 23.364], [3.294, 4.991, 18.677], [7.642, 4.262, 21.973], [3.816, 9.588, 20.049], [8.722, 4.241, 18.209], [3.863, 0.767, 23.362], [5.115, 0.766, 21.778], [7.644, 0.763, 21.976], [4.682, 4.093, 19.642], [5.115, 7.765, 21.775], [3.863, 7.769, 23.359], [3.865, 4.268, 23.364], [7.523, 2.477, 18.384], [6.428, 9.666, 19.969], [3.476, 7.521, 18.663], [1.279, 6.021, 22.256], [7.031, 9.306, 13.956], [5.928, 6.039, 20.089], [6.529, 6.015, 22.261], [7.643, 7.767, 21.974], [5.115, 4.266, 21.779], [10.366, 0.767, 21.776], [1.141, 9.702, 20.186], [10.412, 6.02, 23.729], [2.068, 6.179, 17.627], [3.319, 1.325, 15.53], [8.121, 6.213, 16.71], [2.393, 7.771, 21.968], [2.394, 0.77, 21.971], [0.77, 7.794, 18.413], [6.528, 2.513, 22.262], [7.283, 3.016, 14.432], [1.276, 9.52, 22.257], [0.624, 4.674, 17.878], [4.858, 0.814, 19.585], [10.407, 9.52, 23.732], [1.28, 2.519, 22.259], [2.718, 2.52, 23.788], [0.926, 6.022, 20.205], [0.97, 0.473, 17.964], [0.686, 3.366, 15.59], [6.718, 7.856, 18.385], [5.154, 9.516, 23.73], [9.116, 4.264, 23.36], [5.16, 2.516, 23.736], [5.162, 6.02, 23.735], [7.964, 9.516, 23.795], [2.394, 4.269, 21.973], [6.18, 4.187, 18.242], [10.326, 4.153, 19.669], [10.366, 4.265, 21.774], [10.288, 0.772, 19.638], [1.883, 4.39, 14.649], [5.922, 1.246, 17.675], [1.321, 1.391, 16.16], [1.012, 4.974, 13.291], [8.127, 2.954, 16.184], [8.793, 7.874, 14.584], [3.789, 8.422, 15.334], [9.224, 7.567, 16.295], [8.682, 9.019, 17.031], [4.772, 0.705, 16.409], [8.791, 5.086, 14.357], [8.953, 6.244, 19.717], [7.86, 9.308, 18.684], [2.544, 8.35, 16.527], [10.33, 3.879, 12.034], [9.203, 2.584, 13.504], [4.761, 6.973, 15.132], [6.818, 6.879, 13.629], [6.164, 4.629, 14.808], [3.139, 3.336, 14.066], [3.411, 4.027, 11.138], [10.269, 7.474, 19.888], [2.558, 5.46, 15.83]]}, "structure_after_r2SCAN": {"cell_angstrom": [10.5, 10.5, 29.0], "elements": "Si Si O O O O Si Si O Si Si Si O O Si O O O O O Si Si Si O Si Si O O Si Si O Si O O O O O Si Si O O O O O O O O O O O Si O Si O O O Si O O O Si O O O O O O O O Si Si O O O O O Hf Hf Hf O O O Hf O O O O O Hf O Hf O Hf O O O O Hf O O Hf O Hf Hf Hf O O Hf Hf O Hf O O O O O Hf O O O O O Hf Hf Hf O Hf O Hf O O O O O O Hf O O O O O Hf O Hf Ge O In O O O Ge Ge O Ge O O Ge O In O O O O O O Ge O", "tags": "11101110100010000010101010011111000100001110011001001010010111100110010111211111121212222121212112221222111211222212111221212112221111222222112111111111111111111111111", "positions_angstrom": [[9.668, 0.978, 13.67], [8.073, 1.113, 9.16], [1.989, 5.746, 9.571], [2.651, 1.291, 7.201], [8.072, 0.582, 14.021], [8.134, 9.148, 12.232], [3.999, 9.834, 12.573], [8.625, 1.405, 6.092], [9.157, 6.759, 12.001], [2.862, 2.906, 7.132], [1.826, 6.92, 8.485], [10.411, 3.842, 6.042], [3.815, 0.926, 12.807], [6.499, 3.457, 7.365], [7.624, 4.631, 7.409], [4.256, 3.054, 6.21], [7.015, 5.874, 6.585], [8.949, 10.359, 5.669], [5.571, 9.506, 12.746], [7.37, 8.236, 5.544], [10.48, 10.436, 10.816], [3.783, 0.12, 7.239], [2.332, 4.184, 9.895], [3.461, 9.398, 6.208], [8.784, 8.135, 11.184], [7.291, 8.768, 8.75], [8.755, 1.414, 7.735], [4.753, 5.581, 12.754], [5.674, 5.981, 14.013], [7.387, 3.981, 10.22], [10.436, 0.37, 12.377], [4.82, 4.251, 11.79], [2.096, 7.242, 5.338], [6.136, 8.044, 7.86], [7.091, 1.838, 5.606], [5.382, 2.98, 12.706], [9.135, 4.276, 6.955], [0.604, 6.722, 5.826], [6.324, 7.329, 6.396], [3.176, 3.6, 8.59], [10.546, 0.597, 14.935], [10.119, 8.852, 10.664], [7.325, 2.402, 9.773], [7.843, 4.937, 8.973], [9.776, 2.42, 5.46], [7.661, 7.891, 10.051], [1.739, 8.325, 9.265], [1.421, 3.504, 6.625], [3.222, 7.095, 7.661], [8.296, 4.132, 11.547], [3.409, 7.758, 6.183], [8.639, 8.682, 7.791], [8.572, 6.529, 13.497], [4.869, 7.239, 5.674], [3.422, 9.324, 11.168], [10.0, 7.893, 5.561], [8.78, 8.806, 6.142], [1.445, 0.177, 10.16], [7.026, 10.352, 8.998], [5.898, 4.468, 10.621], [4.316, 2.128, 13.802], [3.228, 8.986, 13.74], [0.955, 3.469, 10.343], [5.224, 0.85, 7.014], [3.758, 9.966, 8.7], [3.956, 2.458, 19.451], [5.718, 1.826, 14.783], [0.204, 5.249, 5.205], [0.657, 6.54, 7.443], [2.607, 9.58, 9.796], [5.748, 2.313, 6.493], [9.312, 0.784, 10.126], [4.003, 0.157, 17.608], [6.544, 2.458, 19.858], [8.182, 2.598, 23.562], [8.578, 0.61, 18.309], [9.81, 4.642, 16.162], [7.555, 5.921, 18.324], [5.269, 8.048, 19.49], [5.419, 9.627, 15.503], [9.409, 9.078, 19.564], [2.932, 6.103, 23.556], [2.535, 9.385, 18.365], [10.624, 2.601, 23.505], [0.286, 6.549, 15.959], [8.184, 6.097, 23.557], [2.925, 9.602, 23.559], [10.578, 7.854, 21.548], [9.328, 7.85, 23.135], [9.269, 2.554, 19.526], [6.742, 9.598, 22.034], [1.167, 2.583, 19.885], [9.329, 0.847, 23.137], [3.521, 5.061, 18.439], [7.855, 4.345, 21.745], [4.024, 9.667, 19.846], [8.923, 4.323, 18.006], [4.076, 0.85, 23.135], [5.328, 0.848, 21.55], [7.857, 0.846, 21.749], [4.902, 4.173, 19.412], [5.328, 7.848, 21.548], [4.076, 7.851, 23.132], [4.078, 4.35, 23.136], [7.733, 2.556, 18.146], [6.641, 9.754, 19.743], [3.657, 7.579, 18.503], [1.492, 6.103, 22.029], [7.142, 9.319, 13.836], [6.13, 6.118, 19.867], [6.742, 6.097, 22.034], [7.856, 7.85, 21.747], [5.328, 4.349, 21.552], [10.579, 0.85, 21.549], [1.33, 9.76, 19.97], [10.625, 6.102, 23.502], [2.263, 6.247, 17.423], [3.507, 1.344, 15.331], [8.318, 6.285, 16.498], [2.606, 7.854, 21.74], [2.607, 0.853, 21.743], [0.949, 7.874, 18.187], [6.741, 2.596, 22.035], [7.431, 3.058, 14.209], [1.489, 9.603, 22.03], [0.831, 4.738, 17.66], [5.067, 0.895, 19.373], [10.62, 9.603, 23.504], [1.493, 2.602, 22.032], [2.931, 2.602, 23.56], [1.139, 6.103, 19.971], [1.195, 0.557, 17.771], [0.849, 3.427, 15.39], [6.911, 7.937, 18.162], [5.367, 9.598, 23.502], [9.329, 4.347, 23.132], [5.373, 2.598, 23.508], [5.374, 6.102, 23.508], [8.177, 9.599, 23.567], [2.607, 4.352, 21.745], [6.389, 4.266, 18.016], [10.542, 4.224, 19.442], [10.579, 4.348, 21.546], [10.488, 0.847, 19.414], [2.038, 4.465, 14.441], [6.125, 1.333, 17.47], [1.518, 1.47, 15.954], [1.11, 5.043, 13.121], [8.286, 3.028, 15.974], [8.944, 7.902, 14.395], [3.992, 8.463, 15.206], [9.436, 7.631, 16.092], [8.869, 9.08, 16.81], [4.986, 0.765, 16.212], [8.961, 5.117, 14.163], [9.153, 6.335, 19.492], [8.06, 9.392, 18.454], [2.734, 8.382, 16.379], [10.307, 3.952, 11.964], [9.361, 2.566, 13.369], [4.984, 7.027, 15.042], [6.955, 6.894, 13.453], [6.328, 4.665, 14.649], [3.244, 3.34, 13.903], [3.383, 4.054, 11.13], [10.469, 7.563, 19.667], [2.742, 5.515, 15.618]]}, "run_times": ["melt and quench of 2 cells with the learned potential PET-MAD, 64 runs (167 atoms): 2,345 to 8,513 s each on 4 vCPUs (AMD EPYC, Intel Xeon).", "r²SCAN relaxation, 126 runs (167 atoms): 116 to 744 s each on 16 vCPUs (AMD EPYC, Intel Xeon).", "HSE06 single point, 4 runs (167 atoms): 436 to 985 s each on 16 vCPUs (AMD EPYC, Intel Xeon).", "r²SCAN relaxation (167 atoms): 988 s on 16 vCPUs (Intel Xeon)."]}